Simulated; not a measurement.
{"formula": "Na2BeSiO4", "space_group": "P2_1/c", "property": "band gap", "method": {"name": "HSE06, without phonons or spin–orbit coupling, but for the values that name the coupling", "program": "dft"}, "notes": ["Coordinates of k are in the reciprocal axes of the conventional cell."], "values": {"band_gap_eV": 6.53, "gap_type": "indirect", "valence_top_at": "zone-boundary point k = (0, 0.5, 0)", "conduction_bottom_at": "Γ", "least_direct_gap_eV": 6.66, "least_direct_gap_at": "Γ", "band_gap_with_spin_orbit_eV": 6.53}, "structure": {"cell": {"a": 7.023, "b": 4.938, "c": 9.896, "beta": 90.03}, "sites": [["Na", "4e", 0.0015, 0.2097, 0.1102], ["Na", "4e", 0.2642, 0.6837, 0.1397], ["Be", "4e", 0.499, 0.6582, 0.412], ["Si", "4e", 0.278, 0.156, 0.3419], ["O", "4e", 0.0605, 0.2354, 0.3756], ["O", "4e", 0.3143, 0.6635, 0.8787], ["O", "4e", 0.3174, 0.207, 0.1807], ["O", "4e", 0.4385, 0.168, 0.9254]], "relaxed_in": "r²SCAN", "starting_structure": "a calculated one from the Materials Project"}, "ground_state": {"method": "r²SCAN", "program": "dft", "energy_above_hull_meV_per_atom": 0, "band_gap_eV": 5.46, "magnetic_order": "none"}, "notes_on_the_results": {"notes": ["Spin–orbit coupling doesn't change the gap in r²SCAN on this structure, and so is taken not to change HSE06's."], "on_the_method": {"known_error": "In our tests on 19 crystals other than halides to which it gave over 6 eV, HSE06 missed the measured gap, mostly an edge of absorption, by 0.65 eV on average, and was usually too narrow."}}, "run_times": {"this_property": ["HSE06 single point with band energies (32 atoms, 18 k-points, bands at 6 k-points): 26 s on 16 vCPUs (Intel Xeon).", "r²SCAN+SOC single point with band energies (32 atoms, 32 k-points, with a search for the band edges over many further k-points): 25 s on 16 vCPUs (AMD EPYC).", "Together these used 14 vCPU-minutes.", "Of these, the runs added for a study of the band edges with spin–orbit coupling (methods run: r²SCAN+SOC) used 6.7 vCPU-minutes.", "A calculation may also rest on runs that weren't added for it."]}}